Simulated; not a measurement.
{"formula": "La2YIr4Ge3", "space_group": "P-4m2", "property": "Bader charges", "method": {"name": "r²SCAN, with Bader's analysis of the density", "program": "our DFT code", "known_error": "In our tests on over 100 crystals, our DFT code's and VASP's mean charges of an element differed by 0.01 e in the median, and by about 0.3 e at most, in perchlorates, where our DFT code's match a calculation with all the electrons."}, "notes": ["Sites are numbered by element in the order of the structure's list, and are given only where an element's atoms differ by 0.05 e or more.", "A Bader charge is not an oxidation state: in a salt it's usually smaller, and in an alloy it also counts how the atoms share the space.", "Our own script averages the atoms' charges, and gives any maximum of the density on a bond between two like atoms of a non-metal or metalloid to those atoms.", "Electrons between the atoms, as in an electride, count as an atom's unless the density has a maximum there.", "The values leave out spin–orbit coupling."], "structure": {"cell": {"a": 4.215, "c": 11.218}, "sites": [["La", "2g", 0, 0.5, 0.2666], ["Y", "1a", 0, 0, 0], ["Ir", "1c", 0.5, 0.5, 0.5], ["Ir", "1d", 0, 0, 0.5], ["Ir", "2g", 0, 0.5, 0.84], ["Ge", "1b", 0.5, 0.5, 0], ["Ge", "2g", 0, 0.5, 0.6191]], "relaxed_in": "r²SCAN", "starting_structure": "a calculated one from the Alexandria database"}, "values": {"mean_charges_e": {"La": 1.61, "Y": 1.57, "Ir": -1.21, "Ge": 0.01}, "charges_of_unlike_sites_e": {"Ir1": -0.85, "Ir2": -0.9, "Ir3": -1.54, "Ge1": -0.45, "Ge2": 0.24}, "mean_basin_volumes_Å3": {"La": 20.8, "Y": 14.4, "Ir": 23.5, "Ge": 16.5}}, "ground_state": {"method": "r²SCAN", "program": "our DFT code", "energy_above_hull_meV_per_atom": 57, "magnetic_order": "none"}, "run_times": {"this_property": ["Our DFT code, r²SCAN single point with Bader charges (10 atoms, 432 k-points): 42 s on 4 vCPUs (AMD EPYC)."]}}